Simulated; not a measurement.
{"formula": "La2SeF4", "space_group": "R-3m", "property": "orbital make-up of the electronic states", "method": {"name": "r²SCAN, with Löwdin's projections of the states", "program": "our DFT code", "known_error": "In our tests on 61 crystals, our DFT code and VASP agreed within 0.05 eV on a centre and 1 point on a share nine times in ten, but another choice of orbitals often changes a share by 10 to 60% of itself, and typically moves a centre by 0.1 eV, or by 0.3 for an early metal's d and 0.7 for a metal's p."}, "notes": ["Our DFT code projects the states on free atoms' orbitals, made orthogonal by Löwdin's method, and our own script averages over energy, so counts and shares are approximate.", "A shell's centre is the mean energy of the middle 80% of its filled states, over all its element's atoms, and its marks are the means around their 10% and 90% points. Its count includes its share of the bonds, so a formally empty shell has one too.", "What a shell has below the lowest energy that is counted, as in the 2s bands of N, O and F, is left out, so its count can be short.", "Energies are from the valence-band top, and states are counted down to −12 eV. A shell may have gaps between its marks, so its centre is a mean and needn't be a level. Weight in a distant band can pull a mark far out, and the centre too.", "The shares of the highest filled and the lowest empty state are means over any states that are degenerate with them. Those within 0.3 eV can differ, since a flatter band nearby can outweigh that state.", "The rest of the states lies in shells that aren't named, such as most elements' outer s, or in no orbital, as between the atoms. Most metals' empty p shells aren't projected on, so their neighbours' counts and shares take in part of that weight.", "The d shell of La is wide enough to take in part of the neighbours' states, so its weight in the filled states can be too high.", "The f shell of La is empty in the free atom, so its count is mixed in from other states, and its weight in the filled states depends much on the projection.", "r²SCAN puts the empty f levels of La too low, so their share of the lowest empty states can be too high.", "These states are calculated without spin–orbit coupling, which would split Se 4p.", "The remaining notes are on the crystal's structure and ground state.", "The gap of a halide in r²SCAN is typically 25 to 35% too narrow, by our tests."], "structure": {"cell": {"a": 4.186, "c": 23.311}, "sites": [["La", "6c", 0, 0, 0.2429], ["Se", "3a", 0, 0, 0], ["F", "6c", 0, 0, 0.1389], ["F", "6c", 0, 0, 0.4317]], "relaxed_in": "r²SCAN", "starting_structure": "a calculated one, made by putting other elements into a structure from the Materials Project or the Crystallography Open Database and relaxing it with the learned potential PET-OMat"}, "values": {"filled_shells": {"La 5d": {"electrons_per_atom": 1.1, "centre_eV": -4.14, "lower_mark_eV": -7.7, "upper_mark_eV": -0.7}, "La 4f": {"electrons_per_atom": 0.2, "centre_eV": -3.49, "lower_mark_eV": -5.8, "upper_mark_eV": -0.6}, "Se 4p": {"electrons_per_atom": 4.7, "centre_eV": -0.92, "lower_mark_eV": -1.5, "upper_mark_eV": -0.4}, "F 2p": {"electrons_per_atom": 5.5, "centre_eV": -4.83, "lower_mark_eV": -5.9, "upper_mark_eV": -3.9}}, "shares_within_0.3_eV_of_the_valence_band_top_percent": {"Se 4p": 81, "La 5d": 10, "La 4f": 4, "F 2p": 4, "the rest": 1}, "shares_within_0.3_eV_of_the_conduction_band_bottom_percent": {"La 4f": 90, "La 5d": 8, "F 2p": 1, "the rest": 1}, "shares_of_the_highest_filled_state_percent": {"Se 4p": 82, "La 5d": 8, "F 2p": 4, "La 4f": 4, "the rest": 1}, "shares_of_the_lowest_empty_state_percent": {"La 4f": 60, "La 5d": 33, "F 2p": 1, "the rest": 7}}, "ground_state": {"method": "r²SCAN", "program": "our DFT code", "energy_above_hull_meV_per_atom": 0, "magnetic_order": "none"}, "run_times": {"this_property": ["Our DFT code, r²SCAN single point with density of states (7 atoms, 7×7×7 k-mesh, 16×16×16 k-mesh for the density of states): 11 s on 16 vCPUs (AMD EPYC)."]}}